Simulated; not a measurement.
{"formula": "Be2SiO4", "space_group": "R-3", "property": "the elastic constants, and the bulk, shear and Young's moduli", "method": {"name": "small strains, starting from the crystal as relaxed in BLYP", "program": "our DFT code", "run_in": "BLYP", "as_run": ["Our DFT code strained the relaxed crystal, in BLYP."], "in_general": "The cell is strained slightly along each independent direction, its atoms are relaxed, and the elastic constants are read from the stresses, in the ground state's own method and magnetic order. The moduli are Hill's means for a dense polycrystal at 0 K. They say how a perfect crystal gives at first, and nothing of when it yields or breaks. Our DFT code, VASP or ABINIT gives the forces and stresses, and our own scripts fit the constants to them. Outside our DFT code they also relax the atoms, and they correct VASP's stress for its cutoff."}, "notes": ["Our DFT code strained the relaxed crystal, in BLYP."], "values": {"bulk_modulus_in_GPa": 171, "shear_modulus_in_GPa": 99, "Young's_modulus_in_GPa": 248}, "structure": {"cell": {"a": 12.632, "c": 8.363}, "sites": [["Be", "18f", 0.0147, 0.2093, 0.4156], ["Be", "18f", 0.0162, 0.2108, 0.0844], ["Si", "18f", 0.0149, 0.2106, 0.75], ["O", "18f", -0.0004, 0.6667, 0.5834], ["O", "18f", 0.0855, 0.2079, 0.5851], ["O", "18f", 0.0871, 0.2091, 0.2497], ["O", "18f", 0.0863, 0.2089, 0.915]], "relaxed_in": "BLYP", "starting_structure": "a measured one from the Crystallography Open Database"}, "notes_on_the_results": {"notes": ["Elastic constants in GPa (atoms relaxed under strains of about 1%, x along a and y in the plane of a and b): C₁₁ = 305, C₁₂ = 122, C₁₃ = 79.0, C₃₃ = 366, C₄₄ = 88.6, C₁₄ = 0.3, C₁₅ = 0.0.", "A polycrystal, by Hill's mean: bulk modulus 171 GPa, shear modulus 98.7 GPa, Young's modulus 248 GPa, Poisson's ratio 0.26."]}, "run_times": {"this_calculation": ["Our DFT code, BLYP relaxation in a fixed cell for the elastic constants, 5 runs (42 atoms, 4×4×4 k-mesh): from 6 s (2 steps) to 34 s (4 steps) on 16 vCPUs, summing to 1.7 min."]}}